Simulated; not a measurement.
{"formula": "Ba3Ca2Ag4", "space_group": "C2/m", "property": "Bader charges", "method": {"name": "r²SCAN, with Bader's analysis of the density", "program": "our DFT code", "known_error": "In our tests on over 100 crystals, our DFT code's and VASP's mean charges of an element differed by 0.01 e in the median, and by about 0.3 e at most, in perchlorates, where our DFT code's match a calculation with all the electrons."}, "notes": ["Sites are numbered by element in the order of the structure's list, and are given only where an element's atoms differ by 0.05 e or more.", "A Bader charge is not an oxidation state: in a salt it's usually smaller, and in an alloy it also counts how the atoms share the space.", "Our own script averages the atoms' charges, and gives any maximum of the density on a bond between two like atoms of a non-metal or metalloid to those atoms.", "Electrons between the atoms, as in an electride, count as an atom's unless the density has a maximum there."], "caution": "The crystal's structure or ground state is in some doubt; see the notes after the results.", "values": {"mean_charges_e": {"Ba": 1.05, "Ca": 1.1, "Ag": -1.34}, "charges_of_unlike_sites_e": {"Ba1": 1.13, "Ba2": 1.02, "Ag1": -1.44, "Ag2": -1.23}, "mean_basin_volumes_Å3": {"Ba": 35.6, "Ca": 22.7, "Ag": 42.0}}, "structure": {"cell": {"a": 12.355, "b": 4.703, "c": 11.122, "beta": 97.34}, "sites": [["Ba", "2a", 0, 0, 0], ["Ba", "4i", 0.373, 0, 0.6166], ["Ca", "4i", 0.3229, 0, 0.2162], ["Ag", "4i", 0.0791, 0, 0.61], ["Ag", "4i", 0.283, 0, 0.9372]], "relaxed_in": "r²SCAN", "starting_structure": "a calculated one from the Alexandria database"}, "ground_state": {"method": "r²SCAN", "program": "our DFT code", "energy_above_hull_meV_per_atom": 59, "magnetic_order": "ferromagnetic", "kind_of_order_is_decided_in_this_method": false}, "notes_on_the_results": {"notes": ["The remaining notes are on the crystal's structure and ground state.", "The magnetic order is undecided, since no order with opposed spins was tried. DFT often gives a metal weak moments that the real one lacks, so this one's may not be real."]}, "run_times": {"this_property": ["Our DFT code, r²SCAN single point with Bader charges, 2 runs (9 atoms, 288 k-points, spin-polarised): 64 s to 2.4 min each on 16 vCPUs (AMD EPYC)."]}}